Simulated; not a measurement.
{"formula": "Mg3NiIr2", "space_group": "Cmmm", "property": "Bader charges", "method": {"name": "r²SCAN, with Bader's analysis of the density", "program": "our DFT code", "known_error": "In our tests on over 100 crystals, our DFT code's and VASP's mean charges of an element differed by 0.01 e in the median, and by about 0.3 e at most, in perchlorates, where our DFT code's match a calculation with all the electrons."}, "notes": ["A Bader charge is not an oxidation state: in a salt it's usually smaller, and in an alloy it also counts how the atoms share the space.", "Our own script averages the atoms' charges, and gives any maximum of the density on a bond between two like atoms of a non-metal or metalloid to those atoms.", "Electrons between the atoms, as in an electride, count as an atom's unless the density has a maximum there.", "The values leave out spin–orbit coupling."], "caution": "The crystal's structure or ground state is in some doubt; see the notes after the results.", "structure": {"cell": {"a": 4.299, "b": 12.917, "c": 3.13}, "sites": [["Mg", "2a", 0, 0, 0], ["Mg", "4i", 0, 0.3329, 0], ["Ni", "2c", 0.5, 0, 0.5], ["Ir", "4j", 0, 0.1631, 0.5]], "relaxed_in": "r²SCAN", "starting_structure": "a calculated one from the Alexandria database"}, "values": {"mean_charges_e": {"Mg": 1.6, "Ni": -0.9, "Ir": -1.95}, "mean_basin_volumes_Å3": {"Mg": 5.0, "Ni": 18.9, "Ir": 26.5}}, "ground_state": {"method": "r²SCAN", "program": "our DFT code", "energy_above_hull_meV_per_atom": 81, "magnetic_order": "antiferromagnetic"}, "notes_on_the_results": {"notes": ["The remaining notes are on the crystal's structure and ground state.", "DFT often gives a metal weak moments that the real one lacks, so this one's may not be real."]}, "run_times": {"this_property": ["Our DFT code, r²SCAN single point with Bader charges (12 atoms, 480 k-points, spin-polarised): 37 s on 16 vCPUs (Intel Xeon)."]}}